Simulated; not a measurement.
{"material": "amorphous Ta₁O₂.₁₄N₀.₂₄ on InAlAs₂", "family": "amorphous insulators on silicon, germanium and other cubic channels", "design": {"channel": "InAlAs2", "host": "Ta", "guest": "Ta", "share": 0.5, "nitrogen": 0.1}, "what": "one periodic stack of amorphous Ta₁O₂.₁₄N₀.₂₄ and InAlAs₂(001), with two interfaces", "formula": "Al24In24Ta41As40N11O98", "method": "A stack is periodic, with two abrupt interfaces on InAlAs₂(001), and has no native oxide, interlayer, hydrogen or fixed charge. Both of the channel's faces end in Al and In. The insulator has just enough extra anions to take the electrons of the faces' cut bonds. The channel is an unstrained, ordered cell of eight atoms, and not a random alloy. The insulator was melted and quenched between the faces by the learned potential PET-MAD, with every mass set to 25 u, under restraints that keep the channel whole, its back bonds free of anions, the anions apart and the film unpolarised. Then r²SCAN relaxed it for up to about eight steps at one k-point, with the channel's inner planes held, and lined up the two sides by the potentials at their atoms. The insulator's edges are medians over 6 cells of the glass alone, which PET-MAD quenched and r²SCAN relaxed. They are from PBE0 with 1/ε∞ of exact exchange, in one snapshot of PET-MAD's zero-point and 300 K vibrations. The channel's edges are HSE06's at r²SCAN's lattice, with the valence edge raised as spin–orbit coupling raises r²SCAN's. The code is our DFT code, but for the channel's lattice and spin–orbit shift and the glass's ε∞, which are VASP's.", "check_against_measurements": {"summary": "This method failed its check, against internal photoemission from one group on 12 channels and photoemission from seven groups on silicon. Between channels, a change in the insulator's conduction edge over the channel's valence edge was 0.68 eV off (root mean square), where 0.5 was allowed and predicting no change gives 0.70. A change of insulator was 0.69 eV off for electrons, against 0.64, and 0.87 for holes, against 0.92. Without silica, both were about twice as far off as predicting no change. Against internal photoemission, the conduction edges of insulators other than silica lay 0.5 eV too low on silicon, on average, and 0.5 eV too high on germanium. Barriers for holes were 0.7 eV too high on average, and Al₂O₃'s and HfO₂'s on silicon 0.9 to 2.3 eV too high. Nine of the alloy channels weren't compared, SiGe among them. The channel's gap, which the barrier for electrons subtracts, is unchecked, as are the density, the permittivity and the bonds.", "properties": {}}, "caveats": ["The potential feels no long-range field, and it sets where the ions near the interface end up, and so the interface's dipole. Melting eight pairs again in r²SCAN moved their mean barriers by up to 0.7 eV, and the standard errors leave that out.", "A stack has a gap if r²SCAN gives it over 0.3 eV at its one k-point. The others are averaged in, and the mean is unsound if they are the majority.", "By our own rule, a cell is partly crystallised if its cations' strongest Bragg peak is over half a perfect crystal's. Glassy ones have 0.15 to 0.4 of it, and some lie between.", "The hybrid's gaps of these glasses can miss those of real films by about 2 eV either way. Silica's is 9.9 eV against a measured 8.9 (Afanas'ev and Stesmans, 2000)."], "this_stack": {"electron_barrier_ev": 0.477, "hole_barrier_ev": 2.944, "r2scan_gap_at_one_k_point_ev": 1.286}, "mean_of_all_stacks": {"electron_barrier_ev": 0.76, "hole_barrier_ev": 2.661, "percent_with_a_gap": 100.0}, "partly_crystallised": false, "strongest_bragg_peak_of_the_cations": 0.194, "mean_atom_of_the_channel_faces": {"bonds_to_insulator_anions": 2.188, "bonds_to_insulator_cations": 0.188, "bonds_along_the_face": 0.0, "share_with_under_four_bonds": 0.0}, "largest_force_left_ev_angstrom": 0.075, "quench_ps": 13.8, "structure_from_learned_potential": {"lattice_angstrom": [[11.771, 0.0, 0.0], [0.0, 11.771, 0.0], [0.0, 0.0, 33.698]], "sites_fractional": [["Al", 0.0146, 0.0192, 0.4273], ["In", 0.2564, 0.278, 0.4417], ["Al", 0.9696, 0.494, 0.4476], ["In", 0.2808, 0.7801, 0.4174], ["Al", 0.4691, 0.9799, 0.44], ["In", 0.7505, 0.2724, 0.4317], ["Al", 0.4817, 0.5078, 0.4464], ["In", 0.7331, 0.7537, 0.4366], ["As", 0.1052, 0.3861, 0.3979], ["As", 0.3885, 0.1388, 0.3988], ["As", 0.114, 0.8839, 0.3854], ["As", 0.4075, 0.6252, 0.3871], ["As", 0.6011, 0.3892, 0.3953], ["As", 0.8826, 0.1387, 0.3897], ["As", 0.6077, 0.8845, 0.3927], ["As", 0.8842, 0.6303, 0.398], ["Al", 0.0053, 0.2587, 0.3496], ["In", 0.2604, 0.0148, 0.3492], ["Al", 0.9981, 0.7483, 0.3493], ["In", 0.2505, 0.5021, 0.352], ["Al", 0.5013, 0.2537, 0.3506], ["In", 0.7512, 0.0023, 0.3495], ["Al", 0.5093, 0.7562, 0.3467], ["In", 0.7505, 0.5044, 0.3514], ["As", 0.1142, 0.125, 0.3056], ["As", 0.3858, 0.375, 0.3056], ["As", 0.1142, 0.625, 0.3056], ["As", 0.3858, 0.875, 0.3056], ["As", 0.6142, 0.125, 0.3056], ["As", 0.8858, 0.375, 0.3056], ["As", 0.6142, 0.625, 0.3056], ["As", 0.8858, 0.875, 0.3056], ["Al", 0.0, 0.0, 0.262], ["In", 0.25, 0.25, 0.262], ["Al", 0.0, 0.5, 0.262], ["In", 0.25, 0.75, 0.262], ["Al", 0.5, 0.0, 0.262], ["In", 0.75, 0.25, 0.262], ["Al", 0.5, 0.5, 0.262], ["In", 0.75, 0.75, 0.262], ["As", 0.1142, 0.375, 0.2183], ["As", 0.3858, 0.125, 0.2183], ["As", 0.1142, 0.875, 0.2183], ["As", 0.3858, 0.625, 0.2183], ["As", 0.6142, 0.375, 0.2183], ["As", 0.8858, 0.125, 0.2183], ["As", 0.6142, 0.875, 0.2183], ["As", 0.8858, 0.625, 0.2183], ["Al", 0.0, 0.25, 0.1747], ["In", 0.25, 0.0, 0.1747], ["Al", 0.0, 0.75, 0.1747], ["In", 0.25, 0.5, 0.1747], ["Al", 0.5, 0.25, 0.1747], ["In", 0.75, 0.0, 0.1747], ["Al", 0.5, 0.75, 0.1747], ["In", 0.75, 0.5, 0.1747], ["As", 0.1142, 0.125, 0.131], ["As", 0.3858, 0.375, 0.131], ["As", 0.1142, 0.625, 0.131], ["As", 0.3858, 0.875, 0.131], ["As", 0.6142, 0.125, 0.131], ["As", 0.8858, 0.375, 0.131], ["As", 0.6142, 0.625, 0.131], ["As", 0.8858, 0.875, 0.131], ["Al", 0.0009, 0.9959, 0.0838], ["In", 0.2499, 0.2507, 0.0863], ["Al", 0.9932, 0.5064, 0.0852], ["In", 0.2405, 0.7561, 0.086], ["Al", 0.4967, 0.005, 0.0896], ["In", 0.7512, 0.2515, 0.0841], ["Al", 0.5043, 0.4933, 0.0885], ["In", 0.7563, 0.7469, 0.0889], ["As", 0.1198, 0.386, 0.045], ["As", 0.3892, 0.1226, 0.0446], ["As", 0.1087, 0.8681, 0.0359], ["As", 0.3796, 0.6155, 0.0505], ["As", 0.6158, 0.3812, 0.0397], ["As", 0.8937, 0.1305, 0.0393], ["As", 0.6243, 0.889, 0.0511], ["As", 0.8869, 0.6405, 0.04], ["Al", 0.0414, 0.2444, 0.9981], ["In", 0.2392, 0.0183, 0.9999], ["Al", 0.0406, 0.7243, 0.9806], ["In", 0.2846, 0.4746, 0.9995], ["Al", 0.4808, 0.2619, 0.9992], ["In", 0.7578, 0.9964, 0.0001], ["Al", 0.5088, 0.7464, 0.02], ["In", 0.7172, 0.5518, 0.0002], ["O", 0.0859, 0.6196, 0.9006], ["O", 0.6204, 0.7394, 0.904], ["O", 0.7324, 0.2359, 0.7402], ["Ta", 0.6468, 0.5675, 0.6699], ["Ta", 0.7633, 0.6617, 0.7601], ["N", 0.0162, 0.2706, 0.5391], ["Ta", 0.611, 0.1511, 0.9126], ["Ta", 0.3535, 0.3833, 0.8029], ["N", 0.6984, 0.0075, 0.7834], ["Ta", 0.4283, 0.454, 0.597], ["O", 0.1773, 0.1294, 0.5651], ["Ta", 0.1671, 0.3432, 0.5476], ["O", 0.5431, 0.5516, 0.6257], ["O", 0.8134, 0.7856, 0.7313], ["Ta", 0.9469, 0.4743, 0.8312], ["O", 0.5337, 0.3413, 0.5707], ["O", 0.9215, 0.9311, 0.4537], ["O", 0.4821, 0.1041, 0.8812], ["Ta", 0.8908, 0.9429, 0.5077], ["O", 0.4603, 0.091, 0.7845], ["O", 0.4114, 0.6286, 0.4806], ["O", 0.6337, 0.2179, 0.8196], ["N", 0.3567, 0.8005, 0.9037], ["Ta", 0.7051, 0.8997, 0.9107], ["O", 0.5282, 0.1949, 0.7141], ["O", 0.3054, 0.3593, 0.5775], ["O", 0.3139, 0.0139, 0.9424], ["O", 0.806, 0.3959, 0.8388], ["Ta", 0.0818, 0.1292, 0.5125], ["Ta", 0.243, 0.6755, 0.9147], ["Ta", 0.4489, 0.2049, 0.6624], ["O", 0.2087, 0.493, 0.9401], ["O", 0.6392, 0.4181, 0.7845], ["O", 0.7578, 0.5572, 0.9378], ["Ta", 0.7828, 0.5216, 0.578], ["Ta", 0.7371, 0.6275, 0.8913], ["O", 0.0721, 0.7257, 0.5872], ["O", 0.0742, 0.8367, 0.6957], ["O", 0.726, 0.0581, 0.9393], ["N", 0.1617, 0.3829, 0.6712], ["O", 0.114, 0.0807, 0.8172], ["O", 0.4747, 0.8009, 0.6284], ["O", 0.446, 0.3526, 0.6454], ["O", 0.6835, 0.0283, 0.8704], ["Ta", 0.402, 0.0473, 0.7335], ["Ta", 0.2014, 0.816, 0.7255], ["O", 0.9394, 0.792, 0.523], ["N", 0.1676, 0.7628, 0.861], ["O", 0.8622, 0.5859, 0.7931], ["N", 0.3025, 0.7636, 0.6874], ["N", 0.3148, 0.5614, 0.6289], ["O", 0.3199, 0.1841, 0.7127], ["O", 0.8902, 0.6138, 0.8692], ["O", 0.6153, 0.4125, 0.6946], ["O", 0.5536, 0.0148, 0.482], ["O", 0.765, 0.5071, 0.6328], ["O", 0.7424, 0.8509, 0.4906], ["Ta", 0.8665, 0.2794, 0.5097], ["Ta", 0.48, 0.7437, 0.9389], ["O", 0.0038, 0.5794, 0.9703], ["Ta", 0.6457, 0.3735, 0.8397], ["Ta", 0.5475, 0.6402, 0.5157], ["Ta", 0.512, 0.9622, 0.6247], ["O", 0.0054, 0.4253, 0.8807], ["O", 0.9991, 0.9028, 0.8596], ["Ta", 0.9901, 0.751, 0.884], ["O", 0.0384, 0.9818, 0.5311], ["Ta", 0.1425, 0.9255, 0.8353], ["O", 0.1874, 0.6277, 0.4414], ["O", 0.5148, 0.9083, 0.8343], ["O", 0.5838, 0.6675, 0.9833], ["O", 0.4751, 0.8912, 0.7485], ["O", 0.9299, 0.1352, 0.7782], ["Ta", 0.6257, 0.3486, 0.5255], ["Ta", 0.2586, 0.5711, 0.4837], ["O", 0.6267, 0.7073, 0.7873], ["O", 0.1727, 0.451, 0.5085], ["O", 0.9139, 0.1213, 0.4958], ["O", 0.9848, 0.7915, 0.9362], ["N", 0.7752, 0.3826, 0.549], ["N", 0.8928, 0.8339, 0.6398], ["Ta", 0.6275, 0.9358, 0.5213], ["O", 0.9218, 0.579, 0.5672], ["Ta", 0.4059, 0.6814, 0.6571], ["Ta", 0.0523, 0.4706, 0.9339], ["O", 0.644, 0.5324, 0.8622], ["O", 0.108, 0.0974, 0.4576], ["Ta", 0.0444, 0.7895, 0.6381], ["O", 0.6542, 0.2899, 0.8923], ["Ta", 0.5965, 0.3299, 0.7389], ["O", 0.5411, 0.9193, 0.9236], ["O", 0.5583, 0.4549, 0.4917], ["O", 0.4248, 0.8161, 0.9842], ["Ta", 0.0294, 0.6691, 0.5349], ["Ta", 0.1595, 0.5094, 0.6364], ["Ta", 0.5928, 0.0624, 0.8197], ["O", 0.6752, 0.61, 0.5522], ["O", 0.4467, 0.5566, 0.5534], ["N", 0.8887, 0.3683, 0.465], ["O", 0.4669, 0.3699, 0.8401], ["O", 0.7401, 0.5615, 0.7207], ["O", 0.55, 0.1877, 0.9611], ["O", 0.3464, 0.4372, 0.4571], ["O", 0.0703, 0.5837, 0.8185], ["O", 0.3652, 0.7331, 0.8041], ["O", 0.3514, 0.9899, 0.6075], ["Ta", 0.1796, 0.2302, 0.6834], ["Ta", 0.0778, 0.2113, 0.7872], ["O", 0.0725, 0.6298, 0.657], ["O", 0.3827, 0.35, 0.9808], ["O", 0.1261, 0.1374, 0.9853], ["O", 0.6995, 0.7169, 0.6664], ["O", 0.5388, 0.1339, 0.6262], ["O", 0.5638, 0.9701, 0.5719], ["O", 0.4447, 0.0158, 0.6803], ["Ta", 0.7785, 0.8596, 0.6765], ["O", 0.2316, 0.2792, 0.8012], ["O", 0.4355, 0.3704, 0.7565], ["O", 0.6217, 0.6384, 0.4659], ["O", 0.2794, 0.9782, 0.8574], ["O", 0.1888, 0.6727, 0.5215], ["O", 0.1055, 0.4535, 0.5875], ["O", 0.0062, 0.3381, 0.9596], ["O", 0.8199, 0.0034, 0.7066], ["O", 0.01, 0.3521, 0.8014], ["O", 0.0979, 0.1327, 0.6502], ["O", 0.2641, 0.969, 0.7375], ["Ta", 0.7968, 0.0933, 0.7512], ["O", 0.1868, 0.668, 0.7518], ["O", 0.1867, 0.7284, 0.9614], ["O", 0.7623, 0.8594, 0.9591], ["O", 0.768, 0.0034, 0.5392], ["O", 0.1542, 0.8405, 0.7885], ["O", 0.29, 0.5262, 0.8127], ["O", 0.9933, 0.5786, 0.4897], ["Ta", 0.2007, 0.6684, 0.8077], ["Ta", 0.2082, 0.0568, 0.6124], ["O", 0.389, 0.6104, 0.9338], ["O", 0.8093, 0.7968, 0.8819], ["O", 0.1017, 0.2085, 0.7332], ["O", 0.129, 0.9217, 0.6213], ["O", 0.2171, 0.2365, 0.5031], ["O", 0.6566, 0.9359, 0.6513], ["O", 0.2966, 0.1808, 0.6403], ["Ta", 0.498, 0.8061, 0.7929], ["N", 0.7001, 0.2349, 0.4957], ["Ta", 0.3876, 0.9664, 0.8995], ["O", 0.5079, 0.6271, 0.6962], ["O", 0.3608, 0.8928, 0.4524], ["O", 0.5432, 0.7936, 0.526]]}, "structure_after_r2scan": {"lattice_angstrom": [[11.771, 0.0, 0.0], [0.0, 11.771, 0.0], [0.0, 0.0, 33.698]], "sites_fractional": [["Al", 0.0105, 0.0059, 0.4258], ["In", 0.2612, 0.2687, 0.4411], ["Al", 0.9689, 0.476, 0.4457], ["In", 0.2782, 0.771, 0.4187], ["Al", 0.4695, 0.9692, 0.4404], ["In", 0.7501, 0.2582, 0.4303], ["Al", 0.4909, 0.4994, 0.4455], ["In", 0.7241, 0.7347, 0.4346], ["As", 0.1079, 0.3761, 0.398], ["As", 0.3911, 0.1312, 0.399], ["As", 0.1145, 0.8744, 0.3851], ["As", 0.4071, 0.6193, 0.3878], ["As", 0.603, 0.381, 0.3948], ["As", 0.8829, 0.1293, 0.3887], ["As", 0.6064, 0.8768, 0.3929], ["As", 0.8832, 0.621, 0.3981], ["Al", 0.0033, 0.2546, 0.3492], ["In", 0.2578, 0.0107, 0.3495], ["Al", 0.9946, 0.7438, 0.3488], ["In", 0.2487, 0.4996, 0.352], ["Al", 0.4994, 0.2501, 0.3501], ["In", 0.7472, 0.9969, 0.349], ["Al", 0.5051, 0.7522, 0.3467], ["In", 0.7487, 0.5008, 0.3507], ["As", 0.1142, 0.125, 0.3056], ["As", 0.3858, 0.375, 0.3056], ["As", 0.1142, 0.625, 0.3056], ["As", 0.3858, 0.875, 0.3056], ["As", 0.6142, 0.125, 0.3056], ["As", 0.8858, 0.375, 0.3056], ["As", 0.6142, 0.625, 0.3056], ["As", 0.8858, 0.875, 0.3056], ["Al", 0.0, 0.0, 0.262], ["In", 0.25, 0.25, 0.262], ["Al", 0.0, 0.5, 0.262], ["In", 0.25, 0.75, 0.262], ["Al", 0.5, 0.0, 0.262], ["In", 0.75, 0.25, 0.262], ["Al", 0.5, 0.5, 0.262], ["In", 0.75, 0.75, 0.262], ["As", 0.1142, 0.375, 0.2183], ["As", 0.3858, 0.125, 0.2183], ["As", 0.1142, 0.875, 0.2183], ["As", 0.3858, 0.625, 0.2183], ["As", 0.6142, 0.375, 0.2183], ["As", 0.8858, 0.125, 0.2183], ["As", 0.6142, 0.875, 0.2183], ["As", 0.8858, 0.625, 0.2183], ["Al", 0.0, 0.25, 0.1747], ["In", 0.25, 0.0, 0.1747], ["Al", 0.0, 0.75, 0.1747], ["In", 0.25, 0.5, 0.1747], ["Al", 0.5, 0.25, 0.1747], ["In", 0.75, 0.0, 0.1747], ["Al", 0.5, 0.75, 0.1747], ["In", 0.75, 0.5, 0.1747], ["As", 0.1142, 0.125, 0.131], ["As", 0.3858, 0.375, 0.131], ["As", 0.1142, 0.625, 0.131], ["As", 0.3858, 0.875, 0.131], ["As", 0.6142, 0.125, 0.131], ["As", 0.8858, 0.375, 0.131], ["As", 0.6142, 0.625, 0.131], ["As", 0.8858, 0.875, 0.131], ["Al", 0.001, 0.9949, 0.0844], ["In", 0.2508, 0.25, 0.0873], ["Al", 0.9966, 0.5038, 0.0855], ["In", 0.2405, 0.756, 0.0864], ["Al", 0.4973, 0.004, 0.0897], ["In", 0.7514, 0.2502, 0.0853], ["Al", 0.5051, 0.4916, 0.0887], ["In", 0.7578, 0.7458, 0.0893], ["As", 0.1202, 0.381, 0.0443], ["As", 0.3878, 0.1211, 0.0447], ["As", 0.1065, 0.8654, 0.036], ["As", 0.3772, 0.6114, 0.0513], ["As", 0.6158, 0.3756, 0.0397], ["As", 0.8921, 0.1278, 0.0399], ["As", 0.6232, 0.8856, 0.0509], ["As", 0.8892, 0.6379, 0.04], ["Al", 0.0383, 0.2364, 0.9989], ["In", 0.2365, 0.0174, 0.001], ["Al", 0.0357, 0.7169, 0.9816], ["In", 0.2888, 0.4678, 0.0004], ["Al", 0.48, 0.2565, 0.9993], ["In", 0.7601, 0.9882, 0.0015], ["Al", 0.5095, 0.7396, 0.0214], ["In", 0.7204, 0.5438, 0.0015], ["O", 0.0834, 0.606, 0.9012], ["O", 0.6209, 0.7222, 0.9051], ["O", 0.736, 0.2098, 0.7402], ["Ta", 0.6511, 0.5374, 0.671], ["Ta", 0.7687, 0.632, 0.7606], ["N", 0.0202, 0.2505, 0.5363], ["Ta", 0.6098, 0.1331, 0.9142], ["Ta", 0.3565, 0.3577, 0.8048], ["N", 0.7026, 0.9875, 0.7851], ["Ta", 0.4335, 0.4244, 0.5972], ["O", 0.1761, 0.1014, 0.5645], ["Ta", 0.1724, 0.3199, 0.546], ["O", 0.5452, 0.5232, 0.6264], ["O", 0.8181, 0.7562, 0.7317], ["Ta", 0.9517, 0.4513, 0.8325], ["O", 0.5364, 0.3134, 0.5705], ["O", 0.9161, 0.916, 0.4513], ["O", 0.4847, 0.0833, 0.881], ["Ta", 0.8908, 0.9202, 0.5055], ["O", 0.4612, 0.062, 0.7856], ["O", 0.4073, 0.6176, 0.4843], ["O", 0.6302, 0.1971, 0.8191], ["N", 0.3552, 0.786, 0.906], ["Ta", 0.7051, 0.8819, 0.9125], ["O", 0.5301, 0.1659, 0.7153], ["O", 0.3085, 0.334, 0.5776], ["O", 0.3138, 0.0038, 0.9433], ["O", 0.8072, 0.3755, 0.8393], ["Ta", 0.0835, 0.1058, 0.511], ["Ta", 0.2421, 0.66, 0.9169], ["Ta", 0.4521, 0.1766, 0.6633], ["O", 0.2058, 0.4824, 0.9414], ["O", 0.6418, 0.3958, 0.7851], ["O", 0.7594, 0.5424, 0.9384], ["Ta", 0.7853, 0.4984, 0.5779], ["Ta", 0.7364, 0.6098, 0.8916], ["O", 0.0661, 0.704, 0.587], ["O", 0.0774, 0.807, 0.6967], ["O", 0.726, 0.0437, 0.94], ["N", 0.1675, 0.3539, 0.6706], ["O", 0.1195, 0.0502, 0.8142], ["O", 0.477, 0.7713, 0.6278], ["O", 0.4497, 0.3238, 0.6458], ["O", 0.6847, 0.0073, 0.8713], ["Ta", 0.4075, 0.0181, 0.7339], ["Ta", 0.2058, 0.7863, 0.7257], ["O", 0.9386, 0.7682, 0.5203], ["N", 0.1748, 0.7393, 0.8604], ["O", 0.8707, 0.5585, 0.7926], ["N", 0.3044, 0.7331, 0.6862], ["N", 0.3175, 0.5318, 0.6284], ["O", 0.3231, 0.1543, 0.7125], ["O", 0.8888, 0.5965, 0.8682], ["O", 0.6158, 0.383, 0.6964], ["O", 0.5524, 0.9976, 0.4835], ["O", 0.7645, 0.4783, 0.6327], ["O", 0.7397, 0.8287, 0.4892], ["Ta", 0.8692, 0.2604, 0.5083], ["Ta", 0.4801, 0.7288, 0.9409], ["O", 0.9987, 0.5723, 0.9702], ["Ta", 0.6479, 0.3534, 0.8413], ["Ta", 0.5475, 0.6164, 0.5166], ["Ta", 0.5144, 0.9328, 0.6251], ["O", 0.0061, 0.4102, 0.8825], ["O", 0.9999, 0.8789, 0.8568], ["Ta", 0.9873, 0.7338, 0.8847], ["O", 0.0405, 0.9568, 0.5273], ["Ta", 0.1472, 0.897, 0.8351], ["O", 0.1879, 0.6197, 0.4419], ["O", 0.5206, 0.8824, 0.8338], ["O", 0.5854, 0.66, 0.9846], ["O", 0.4841, 0.8651, 0.7481], ["O", 0.9336, 0.1123, 0.7784], ["Ta", 0.6276, 0.3255, 0.5247], ["Ta", 0.2589, 0.5552, 0.483], ["O", 0.6336, 0.6806, 0.7877], ["O", 0.1794, 0.4298, 0.5081], ["O", 0.9155, 0.1009, 0.4955], ["O", 0.9852, 0.7828, 0.9357], ["N", 0.777, 0.3606, 0.5481], ["N", 0.8963, 0.8081, 0.6412], ["Ta", 0.6283, 0.9139, 0.521], ["O", 0.9249, 0.5518, 0.5662], ["Ta", 0.4101, 0.6509, 0.6565], ["Ta", 0.0494, 0.4602, 0.9361], ["O", 0.6427, 0.511, 0.863], ["O", 0.1073, 0.0805, 0.456], ["Ta", 0.0483, 0.7626, 0.6386], ["O", 0.6583, 0.2692, 0.8924], ["Ta", 0.5993, 0.3016, 0.7412], ["O", 0.5416, 0.9027, 0.9251], ["O", 0.5592, 0.4348, 0.4921], ["O", 0.424, 0.8043, 0.985], ["Ta", 0.0287, 0.6464, 0.5339], ["Ta", 0.1619, 0.4813, 0.636], ["Ta", 0.5948, 0.0402, 0.8212], ["O", 0.6801, 0.5871, 0.5512], ["O", 0.4523, 0.531, 0.5544], ["N", 0.8879, 0.3512, 0.4637], ["O", 0.4702, 0.3488, 0.8419], ["O", 0.7441, 0.5315, 0.7211], ["O", 0.547, 0.1768, 0.9613], ["O", 0.3519, 0.4282, 0.4556], ["O", 0.0759, 0.5572, 0.8187], ["O", 0.3704, 0.7082, 0.8028], ["O", 0.3552, 0.9631, 0.6074], ["Ta", 0.1826, 0.2016, 0.6837], ["Ta", 0.0832, 0.1861, 0.7884], ["O", 0.0757, 0.6023, 0.6564], ["O", 0.386, 0.3459, 0.9789], ["O", 0.1265, 0.1354, 0.9824], ["O", 0.7051, 0.6865, 0.6674], ["O", 0.5413, 0.1051, 0.6269], ["O", 0.5706, 0.9415, 0.5734], ["O", 0.4496, 0.9863, 0.6805], ["Ta", 0.7816, 0.8317, 0.678], ["O", 0.2348, 0.2533, 0.8035], ["O", 0.438, 0.3408, 0.7584], ["O", 0.6098, 0.6144, 0.4632], ["O", 0.2776, 0.9601, 0.8592], ["O", 0.1878, 0.6499, 0.5231], ["O", 0.1076, 0.4257, 0.5873], ["O", 0.9966, 0.3304, 0.9613], ["O", 0.8219, 0.9752, 0.7075], ["O", 0.0122, 0.324, 0.8048], ["O", 0.1014, 0.1052, 0.6499], ["O", 0.2697, 0.9394, 0.7368], ["Ta", 0.8024, 0.0685, 0.7517], ["O", 0.1913, 0.6397, 0.752], ["O", 0.1831, 0.7162, 0.9625], ["O", 0.7653, 0.8479, 0.9607], ["O", 0.77, 0.9811, 0.5376], ["O", 0.1595, 0.8138, 0.7878], ["O", 0.2951, 0.502, 0.8131], ["O", 0.9959, 0.5564, 0.4885], ["Ta", 0.2061, 0.6432, 0.8081], ["Ta", 0.2111, 0.0302, 0.6119], ["O", 0.3877, 0.5959, 0.9364], ["O", 0.8094, 0.777, 0.8839], ["O", 0.1065, 0.1884, 0.7343], ["O", 0.1345, 0.894, 0.6223], ["O", 0.2221, 0.2141, 0.5028], ["O", 0.6584, 0.9045, 0.6523], ["O", 0.3005, 0.1521, 0.6405], ["Ta", 0.5048, 0.7795, 0.7928], ["N", 0.7014, 0.2146, 0.4941], ["Ta", 0.3858, 0.9506, 0.9011], ["O", 0.5106, 0.5978, 0.6961], ["O", 0.36, 0.8839, 0.4531], ["O", 0.5473, 0.77, 0.5263]]}, "definitions": "The barrier for holes is the channel's valence edge less the insulator's, and that for electrons is the insulator's conduction edge less the channel's. By our own rule, the glass's valence edge passes over one filled level for every 20 anions, which in oxides usually puts it 0.2 to 0.7 eV under the highest, and with nitrogen can put it further. Its conduction edge passes over up to as many empty levels that are spread over fewer than ten atoms.", "run_times": ["r²SCAN and HSE06 on the channel's crystal in our DFT code (8 atoms): 322 s on 16 vCPUs (Intel Xeon).", "melt, quench and vibrations of the glass with PET-MAD, 6 runs (98 atoms): 808 to 2,066 s each on 4 vCPUs (AMD EPYC, Intel Xeon).", "r²SCAN relaxation of the glass in our DFT code, 6 runs (98 atoms): 106 to 384 s each on 16 vCPUs (AMD EPYC).", "levels of the glass in our DFT code, once with HSE06 and twice with dielectric-dependent PBE0, 6 runs (98 atoms): 179 to 394 s each on 16 vCPUs (AMD EPYC).", "melt and quench of the insulator on the channel with PET-MAD, 10 runs (238 atoms): 476 to 2,633 s each on 16 vCPUs (AMD EPYC, Intel Xeon).", "r²SCAN relaxation of the stack in our DFT code, 10 runs (238 atoms): 309 to 693 s each on 16 vCPUs (AMD EPYC, Intel Xeon)."]}